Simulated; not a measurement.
{"formula": "RbAgZrTe2S", "space_group": "P2_1/m", "property": "effective masses", "method": {"name": "r²SCAN+rVV10 without spin–orbit coupling or phonons, as the bare bands' conductivity masses, averaged over each edge's carriers at 300 K", "program": "The DFT code and BoltzTraP2 26.3.1"}, "notes": ["A carrier's mass is the harmonic mean over directions.", "The distance to the next band is the least at one k-point, among the states within 0.1 eV of the edge.", "Spin–orbit coupling on its heavy atoms can change the masses markedly.", "Coordinates of k are in the reciprocal axes of the conventional cell.", "The remaining notes are on the crystal's structure and ground state.", "r²SCAN+rVV10 puts Cu's and Ag's filled d levels too high, so such a compound's gap is typically 0.6 to 1.1 eV too narrow, and can close."], "caution": "Some of these results are doubtful; see the notes after them.", "structure": {"cell": {"a": 8.819, "b": 4.076, "c": 10.367, "beta": 111.98}, "sites": [["Rb", "2e", 0.2304, 0.25, 0.2325], ["Ag", "2e", 0.426, 0.25, 0.8959], ["Zr", "2e", 0.8291, 0.25, 0.3552], ["Te", "2e", 0.4013, 0.25, 0.6234], ["Te", "2e", 0.774, 0.25, 0.0634], ["S", "2e", 0.977, 0.25, 0.6244]], "relaxed_in": "r²SCAN+rVV10", "starting_structure": "a calculated one from the Open Quantum Materials Database"}, "values": {"electron_mass_mₑ": 0.63, "electron_masses_by_direction_mₑ": {"along b": 0.25, "at 18° from [101]": 1.7, "at 8° from [10−1]": 4.1}, "electron_density_of_states_mass_mₑ": 1.1, "effective_density_of_conduction_states_at_300_K_per_cm3": 2.8e+19, "conduction_bottom_at": "zone-boundary point k = (0, 0, 0.5)", "distance_to_the_next_conduction_band_eV": 0.11, "hole_mass_mₑ": 0.51, "hole_masses_by_direction_mₑ": {"along b": 0.23, "along [101]": 0.69, "at 10° from [10−1]": 7.5}, "hole_density_of_states_mass_mₑ": 0.89, "effective_density_of_valence_states_at_300_K_per_cm3": 2.1e+19, "valence_top_at": "Γ", "distance_to_the_next_valence_band_eV": 0.66}, "ground_state": {"method": "r²SCAN+rVV10", "program": "dft", "energy_above_hull_meV_per_atom": 0, "magnetic_order": "none"}, "notes_on_the_results": {"notes": ["The gap of these bands, 0.22 eV, is well under HSE06's with spin–orbit coupling, 0.52, so a light band's mass is probably too light."], "on_the_method": {"known_error": "These bands' gap is far from HSE06's, which our tests don't cover, and a light band's mass can then be off by a factor of two or more."}}, "run_times": {"this_property": ["r²SCAN+rVV10 single point with band energies, 6 runs (12 atoms, 72 k-points): from 12 s (bands at 46 k-points) to 65 s (bands at 320 k-points) on 16 vCPUs (Intel Xeon), summing to 3.1 min.", "BoltzTraP2, band interpolation and Boltzmann transport (12 atoms, 4 bands, 700 irreducible k-points): 17 s on 4 vCPUs (AMD EPYC).", "Together these used 52 vCPU-minutes."]}}